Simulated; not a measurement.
{"formula": "Ni3Co3S8", "space_group": "R-3m", "property": "Bader charges", "method": {"name": "r²SCAN, with Bader's analysis of the density", "program": "our DFT code", "known_error": "In our tests on over 100 crystals, our DFT code's and VASP's mean charges of an element differed by 0.01 e in the median, and by about 0.3 e at most, in perchlorates, where our DFT code's match a calculation with all the electrons."}, "notes": ["Sites are numbered by element in the order of the structure's list, and are given only where an element's atoms differ by 0.05 e or more.", "A Bader charge is not an oxidation state: in a salt it's usually smaller, and in an alloy it also counts how the atoms share the space.", "Our own script averages the atoms' charges, and gives any maximum of the density on a bond between two like atoms of a non-metal or metalloid to those atoms.", "Electrons between the atoms, as in an electride, count as an atom's unless the density has a maximum there."], "caution": "The crystal's structure or ground state is in some doubt; see the notes after the results.", "values": {"mean_charges_e": {"Ni": 0.6, "Co": 0.77, "S": -0.51}, "charges_of_unlike_sites_e": {"Ni1": 0.7, "Ni2": 0.55}, "mean_basin_volumes_Å3": {"Ni": 11.3, "Co": 8.9, "S": 17.7}}, "structure": {"cell": {"a": 6.574, "c": 16.224}, "sites": [["Ni", "3a", 0, 0, 0], ["Ni", "6c", 0, 0, 0.3746], ["Co", "9d", 0.5, 0, 0.5], ["S", "6c", 0, 0, 0.2406], ["S", "18h", 0.1557, 0.8443, 0.0875]], "relaxed_in": "r²SCAN", "starting_structure": "a calculated one from the Alexandria database"}, "ground_state": {"method": "r²SCAN", "program": "our DFT code", "energy_above_hull_meV_per_atom": 0, "magnetic_order": "none"}, "notes_on_the_results": {"notes": ["The remaining notes are on the crystal's structure and ground state.", "Learned potentials relaxed some other structures of this formula and put them higher, and DFT didn't calculate them, so one may still be lower."]}, "run_times": {"this_property": ["Our DFT code, r²SCAN single point with Bader charges (14 atoms, 432 k-points): 30 s on 4 vCPUs (AMD EPYC)."]}}